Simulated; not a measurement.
{"formula": "CrRh3", "space_group": "P6_3/mmc", "property": "magnetic moments under pressure", "method": {"name": "r²SCAN, from cells of slightly less and more volume with the shape and atoms relaxed, at 0 K", "program": "dft", "known_error": "In our tests of r²SCAN on three strongly magnetic metals, the net moment's fall with pressure was within 12% of the measured one in two of them, but three times too small in YFe₂, and in 29 crystals whose d ln m/d ln V was 1 or more, another meta-GGA found no magnetic order in half, and typically differed by a factor of two in the rest."}, "notes": ["The remaining notes are on the crystal's structure and ground state.", "r²SCAN puts the magnetic metals Cr, Fe and Co too low in energy beside many of their compounds, so one that has been made can seem unstable, most of all where that element is among its competing phases.", "r²SCAN can give a metal moments that are too large, or that the real one lacks, and can choose the wrong order."], "caution": "The crystal's structure or ground state is in some doubt; see the notes after the results.", "structure": {"cell": {"a": 5.39, "c": 4.294}, "sites": [["Cr", "2c", "1/3", "2/3", 0.25], ["Rh", "6h", 0.8319, 0.6638, 0.25]], "relaxed_in": "r²SCAN", "starting_structure": "a calculated one from the Alexandria database"}, "values": {"log_moment_slope_with_log_volume": 1.81, "hydrostatic_bulk_modulus_GPa": 232}, "ground_state": {"method": "r²SCAN", "program": "dft", "energy_above_hull_meV_per_atom": 25, "magnetic_order": "antiferromagnetic"}, "notes_on_the_results": {"notes": ["With 2% less and more volume (steps of 0.02 in ln V), and the shape and atoms relaxed, in the same magnetic order, the pressure changes by +4.88 and −4.41 GPa, which is a bulk modulus of 232 GPa. Each 1% of volume changes a by 0.34% and c by 0.33%.", "The integral of the spin density's size, which is 0.83 μB per atom, changes by −3.72% when squeezed and by +3.53% when stretched, so d ln m/d ln V is 1.81.", "The remaining notes are on the crystal's structure and ground state.", "The crystal lies 25 meV per atom above another structure of this formula, one from the Materials Project in space group Pm-3m.", "In its magnetic order, a distortion shifts atoms by up to 0.02 Å, which is averaged out in the structure that is given."]}, "run_times": {"this_property": ["r²SCAN relaxation in a fixed cell, 5 runs (16 atoms, 450 k-points, spin-polarised): from 15 s (2 steps) to 46 s (3 steps) on 16 vCPUs, summing to 2.6 min."]}}